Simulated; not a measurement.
{"formula": "RbNaCd3S4", "space_group": "Cm", "property": "spin–orbit splittings at the band edges", "method": {"name": "r²SCAN with spin–orbit coupling", "program": "dft", "known_error": "In our tests on 11 semiconductors with no atom heavier than tellurium, r²SCAN's split-off energies were typically 5% under the measured ones (in Carrier and Wei, arXiv:cond-mat/0403409), while its gaps are usually too narrow, and its spin splittings have had only one test against measurement (Sakano et al., arXiv:1205.3005)."}, "notes": ["The bands, and so the gap, were made self-consistent with spin–orbit coupling, with no atom moved.", "The remaining notes are on the crystal's structure and ground state.", "The gap in r²SCAN+rVV10 is typically 20 to 30% too narrow, by our tests."], "structure": {"cell": {"a": 15.015, "b": 4.164, "c": 10.687, "beta": 134.85}, "sites": [["Rb", "2a", 0, 0, 0], ["Na", "2a", 0.1677, 0, 0.8038], ["Cd", "2a", 0.3771, 0, 0.5653], ["Cd", "2a", 0.6371, 0, 0.4484], ["Cd", "2a", 0.8162, 0, 0.1709], ["S", "2a", 0.239, 0, 0.6342], ["S", "2a", 0.4123, 0, 0.1661], ["S", "2a", 0.5914, 0, 0.8627], ["S", "2a", 0.7804, 0, 0.3698]], "relaxed_in": "r²SCAN+rVV10", "starting_structure": "a calculated one, made by putting other elements into a structure from the Materials Project or the Crystallography Open Database and relaxing it with the learned potential PET-OMat"}, "values": {"r²SCAN_gap_without_the_coupling_eV": 1.79, "r²SCAN_gap_with_the_coupling_eV": 1.79, "valence_top_at": "Γ", "conduction_bottom_at": "Γ", "valence_spin_splitting_meV": 2, "valence_spin_splitting_coefficient_α_eV_Å": "under 0.05", "conduction_spin_splitting_meV": 0, "conduction_spin_splitting_coefficient_α_eV_Å": "under 0.05"}, "ground_state": {"method": "r²SCAN+rVV10", "program": "dft", "energy_above_hull_meV_per_atom": 32, "magnetic_order": "none"}, "notes_on_the_results": {"notes": ["Without the coupling, neither edge is a threefold level that lies clear of the other bands, so no split-off energy is given.", "Spins at the valence edge: the band's two branches lie 1.8 meV apart. The edge lies 0.069 Å⁻¹ from Γ, where time reversal makes them meet, and under 1 meV higher than the band there. Near Γ they have no splitting that is linear in k, or one with a coefficient under 0.05 eV Å. The fit gives about 0.024, which is too small to be resolved here.", "Spins at the conduction edge: the band's two branches lie within 1 meV of each other. Near Γ they have no splitting that is linear in k, or one with a coefficient under 0.05 eV Å. The fit gives about 0.015, which is too small to be resolved here."]}, "run_times": {"this_property": ["r²SCAN single point, 2 runs (9 atoms): 12 s (48 k-points) and 26 s (160 k-points) on 4 vCPUs (Intel Xeon).", "r²SCAN single point with band energies (9 atoms, 48 k-points, bands at 105 k-points): 14 s on 16 vCPUs (Intel Xeon).", "r²SCAN single point with band energies (9 atoms, 48 k-points, bands at 5 k-points): 14 s on 4 vCPUs (Intel Xeon).", "r²SCAN+SOC single point with band energies (9 atoms, 48 k-points, with a search for the band edges over many further k-points): 59 s on 16 vCPUs (Intel Xeon).", "Together these used 23 vCPU-minutes."]}}